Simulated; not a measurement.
{"formula": "Nd8CoGa3", "space_group": "P6_3mc", "property": "magnetic ground state among collinear orders", "method": {"name": "r²SCAN", "program": "our DFT code", "known_error": "On metals of V to Ni other than oxides and halides in our tests, it told rightly whether a magnet has a net moment or is an antiferromagnet in 82 of 96, made strong magnets' net moments 14% too large on average, and gave moments to 13 of 22 that have no magnetic order. Its competing phases and elements may have used any of our builds. Put on one zero, their energies agreed within 0.13 meV per atom in nine of ten, but about one magnetic run in fifty ended in another state."}, "notes": ["The moments are spins alone, and a site's is that within a sphere whose radius is about 0.4 of its atom's shortest bond.", "A label such as Nd2 counts that element's sites, in the structure's order.", "The polarisation is averaged over about 0.1 eV.", "Moments that are too large can reverse the polarisation's sign, as they do in iron.", "Nd is calculated as trivalent, with its 4f electrons held in the core, so their moment and levels are left out. Its PAW file is pslibrary's, regenerated with an added f projector that was set by agreement with VASP.", "In our tests r²SCAN made most magnetic metals' net moments too large, a few by over half. A weak moment can be several times too large, and even a large one may not be real."], "caution": "Some of these results are doubtful; see the notes after them.", "structure": {"cell": {"a": 10.408, "c": 7.09}, "sites": [["Nd", "2a", 0, 0, 0], ["Nd", "2b", "1/3", "2/3", 0.1054], ["Nd", "6c", 0.1707, 0.8293, 0.7834], ["Nd", "6c", 0.4629, 0.5371, 0.4854], ["Co", "2b", "1/3", "2/3", 0.7179], ["Ga", "6c", 0.1643, 0.8357, 0.2366]], "relaxed_in": "r²SCAN", "starting_structure": "a calculated one from the Materials Project"}, "values": {"magnetic_order_without_4f_moments": "ferrimagnetic", "kind_of_order_is_decided_in_this_method": false, "net_moment_without_4f_moments_μB_per_formula_unit": 0.05, "magnetisation_without_4f_moments_T": 0.002, "site_moments_without_4f_moments_μB": {"Nd2": -0.04, "Nd3": -0.06, "Nd4": -0.06, "Co": 1.1}, "spin_polarisation_at_fermi_level_percent_without_4f_moments": 43, "list_of_orders": [{"order": "parallel spins on Co", "energy_meV_per_magnetic_atom": 0}, {"order": "spins opposed in half of the Co–Co pairs at 6.98 Å", "energy_meV_per_magnetic_atom": 0.6}, {"order": "spins opposed in all of the Co–Co pairs at 6.98 Å", "energy_meV_per_magnetic_atom": 2.0}, {"order": "spins opposed in 2/3 of the Co–Co pairs at 6.98 Å", "energy_meV_per_magnetic_atom": 2.4}]}, "ground_state": {"method": "r²SCAN", "program": "our DFT code", "energy_above_hull_meV_per_atom": 0}, "notes_on_the_results": {"notes": ["By their coarse meshes of k-points, the list's energies can be several meV off.", "The magnetic order is undecided, since the lowest states are too close to rank with confidence. The values are for one of them. The sites' moments are largely cancelled by an opposed spin that is spread over the other atoms and between them.", "This is the lowest state found from six collinear starts. The list's distances and energies, per Co, are from rougher runs with fewer k-points, on the structure relaxed from parallel spins. With the full k-points, and relaxed only where that promised a gain, the best other state whose large spins aren't parallel lies 0.8 meV per Co higher. The list leaves out further states, from +5.6 up."]}}